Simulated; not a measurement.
{"material": "amorphous Si₀.₈P₀.₂O₂.₁ on GaN", "family": "amorphous insulators on GaN and silicon carbide", "design": {"channel": "GaN", "host": "Si", "guest": "P", "share": 0.2, "nitrogen": 0}, "what": "one cell of amorphous Si₀.₈P₀.₂O₂.₁", "formula": "O84P8Si32", "method": "Quenched from the melt with the learned potential PET-MAD, which also gave the vibrations, and relaxed with its cell in r²SCAN (our DFT code). The gap with vibrations is from one snapshot, so its difference from the gap at rest is noisy. A gap is at Γ. It passes over one filled level for every 20 anions, and up to as many empty ones that are spread over fewer than ten atoms. The optical permittivity is from r²SCAN in VASP.", "check_against_measurements": {"summary": "Barriers for holes were compared with 18 photoemission values from three groups, mostly of simple oxides on GaN. A change of insulator within one group's values was 0.63 eV off, against 1.03 eV for predicting no change, but among the metal oxides alone it was hardly better than predicting no change. Barriers for electrons failed the same check (1.6 eV off, no better than no change), and oxynitrides, the interface's own dipole and the other properties are unchecked.", "properties": {"barrier for holes": {"bar": "missed, with an error in a change of 0.63 eV, where 0.5 was allowed and predicting no change gives 1.03", "least_change_taken_as_resolved": "0.65 eV"}}, "failed": {"barrier for electrons": "an error in a change of 1.63 eV, against a bar of 0.50 and 1.60 for predicting no change"}}, "known_limit": "Against 12 measured cases on GaN and SiC, ten of this method's conduction edges were within about 0.8 eV, as often high as low. MgO's was about 3 eV too low, and that of an oxide of Al and Ti 1.5 eV too high. So a change in the barrier for electrons between insulators was no better than predicting none.", "caveats": ["By our own rule, a cell is partly crystallised if its cations' strongest Bragg peak is over half a perfect crystal's. Glassy ones have 0.15 to 0.4 of it, and some lie between.", "The hybrid's gaps of these glasses can miss those of real films by about 2 eV either way. Silica's is 9.9 eV against a measured 8.9 (Afanas'ev and Stesmans, 2000), and MgO's barriers on GaN are 2.3 eV for holes and 0.1 for electrons, against a measured 1.2 and 2.8 (Supardan and colleagues, 2019)."], "quench_ps": 13.8, "partly_crystallised": false, "density_g_cm3": 2.162, "optical_permittivity_zz": 2.076, "gap_ev": {"r2scan": 5.526, "hse06": 6.62, "dielectric_dependent_pbe0": 9.804, "dielectric_dependent_pbe0_with_vibrations": 9.444}, "cations": {"P": {"anions_around": 4.0, "median_bond_angstrom": 1.551}, "Si": {"anions_around": 4.062, "median_bond_angstrom": 1.621}}, "largest_force_left_ev_angstrom": 0.057, "structure_from_learned_potential": {"lattice_angstrom": [[12.38, 0.0, 0.0], [0.0, 12.38, 0.0], [0.0, 0.0, 12.38]], "sites_fractional": [["O", 0.3894, 0.6647, 0.3103], ["O", 0.927, 0.6731, 0.07], ["O", 0.5255, 0.4599, 0.9286], ["O", 0.4627, 0.2759, 0.8764], ["Si", 0.5165, 0.6511, 0.3651], ["O", 0.2035, 0.476, 0.1604], ["Si", 0.2285, 0.5366, 0.5508], ["O", 0.8259, 0.2024, 0.8003], ["P", 0.3223, 0.1626, 0.178], ["O", 0.6442, 0.8943, 0.6667], ["O", 0.4929, 0.5938, 0.4791], ["O", 0.7508, 0.8998, 0.8494], ["Si", 0.6713, 0.8155, 0.9107], ["O", 0.166, 0.2347, 0.6225], ["Si", 0.7654, 0.9078, 0.72], ["O", 0.5106, 0.0654, 0.8872], ["Si", 0.7533, 0.2995, 0.7524], ["P", 0.9934, 0.592, 0.5937], ["Si", 0.2481, 0.2828, 0.5333], ["Si", 0.032, 0.9111, 0.178], ["O", 0.4313, 0.1285, 0.7036], ["O", 0.8721, 0.0568, 0.3633], ["Si", 0.9476, 0.1541, 0.4043], ["Si", 0.1447, 0.2583, 0.317], ["O", 0.0051, 0.0117, 0.0993], ["Si", 0.2, 0.8992, 0.3544], ["O", 0.568, 0.2764, 0.045], ["O", 0.5238, 0.9582, 0.3095], ["P", 0.8928, 0.5273, 0.3863], ["O", 0.0512, 0.2097, 0.0084], ["O", 0.3195, 0.9444, 0.3637], ["Si", 0.4235, 0.0229, 0.3619], ["O", 0.7104, 0.3765, 0.962], ["O", 0.9424, 0.0554, 0.9011], ["O", 0.386, 0.1175, 0.2743], ["O", 0.0121, 0.1353, 0.7243], ["Si", 0.8512, 0.928, 0.3486], ["Si", 0.4223, 0.66, 0.5676], ["O", 0.1307, 0.95, 0.2596], ["O", 0.6787, 0.2896, 0.4316], ["O", 0.728, 0.6077, 0.1303], ["O", 0.2349, 0.59, 0.4256], ["Si", 0.4533, 0.1601, 0.5797], ["Si", 0.9017, 0.1003, 0.7848], ["O", 0.8352, 0.8123, 0.6625], ["O", 0.4957, 0.7306, 0.6426], ["O", 0.136, 0.9086, 0.467], ["O", 0.5175, 0.6234, 0.07], ["O", 0.3121, 0.1323, 0.8805], ["O", 0.9329, 0.5763, 0.692], ["O", 0.0356, 0.1876, 0.3141], ["Si", 0.0352, 0.0805, 0.9907], ["O", 0.1457, 0.4074, 0.969], ["O", 0.746, 0.2859, 0.6202], ["O", 0.5783, 0.1954, 0.5679], ["O", 0.0209, 0.8976, 0.625], ["O", 0.5659, 0.7695, 0.3916], ["O", 0.0226, 0.3823, 0.1375], ["O", 0.3313, 0.5299, 0.9968], ["O", 0.8161, 0.5589, 0.9366], ["O", 0.8108, 0.4115, 0.7817], ["Si", 0.0795, 0.4665, 0.2241], ["Si", 0.5834, 0.3382, 0.9181], ["O", 0.7261, 0.9033, 0.3215], ["O", 0.85, 0.6363, 0.3731], ["Si", 0.0522, 0.6728, 0.1065], ["O", 0.2322, 0.4109, 0.5337], ["O", 0.1693, 0.0279, 0.6239], ["P", 0.2959, 0.691, 0.3871], ["O", 0.882, 0.8728, 0.4624], ["O", 0.6335, 0.2911, 0.8004], ["O", 0.7976, 0.4435, 0.4145], ["O", 0.2158, 0.8278, 0.6411], ["O", 0.7817, 0.3061, 0.254], ["O", 0.1344, 0.619, 0.0184], ["O", 0.5796, 0.4031, 0.5754], ["O", 0.9302, 0.3764, 0.9499], ["O", 0.1331, 0.3854, 0.3197], ["Si", 0.4749, 0.9406, 0.9003], ["Si", 0.6075, 0.8555, 0.3], ["Si", 0.4338, 0.1594, 0.8337], ["Si", 0.2766, 0.0417, 0.9657], ["O", 0.9569, 0.4672, 0.3022], ["O", 0.2161, 0.7672, 0.3326], ["O", 0.3848, 0.251, 0.1208], ["P", 0.7848, 0.3235, 0.3694], ["Si", 0.2065, 0.5072, 0.0343], ["O", 0.464, 0.8843, 0.782], ["P", 0.6403, 0.3052, 0.5531], ["O", 0.9877, 0.7086, 0.5432], ["O", 0.3546, 0.9368, 0.9548], ["Si", 0.5553, 0.813, 0.7225], ["O", 0.0634, 0.6026, 0.2159], ["O", 0.2139, 0.2088, 0.2135], ["O", 0.439, 0.0691, 0.4829], ["P", 0.5049, 0.3114, 0.1444], ["Si", 0.8169, 0.4307, 0.9121], ["O", 0.9688, 0.5158, 0.4941], ["Si", 0.086, 0.1326, 0.62], ["O", 0.3315, 0.5815, 0.6179], ["O", 0.539, 0.281, 0.2524], ["O", 0.9271, 0.8851, 0.2516], ["O", 0.0123, 0.1225, 0.5133], ["O", 0.0774, 0.802, 0.123], ["O", 0.5807, 0.5894, 0.2736], ["O", 0.8756, 0.2599, 0.433], ["Si", 0.8074, 0.6443, 0.0323], ["O", 0.619, 0.7425, 0.8136], ["O", 0.6035, 0.7828, 0.1897], ["O", 0.3728, 0.2585, 0.5536], ["Si", 0.9263, 0.8207, 0.5713], ["O", 0.5694, 0.8781, 0.967], ["O", 0.1494, 0.0243, 0.9535], ["Si", 0.0377, 0.3433, 0.0143], ["P", 0.1433, 0.9079, 0.5953], ["O", 0.1194, 0.5756, 0.6083], ["O", 0.7448, 0.7527, 0.9936], ["O", 0.8345, 0.0177, 0.7062], ["Si", 0.6093, 0.6519, 0.1598], ["O", 0.2984, 0.0734, 0.0964], ["O", 0.3479, 0.7438, 0.4879], ["O", 0.4667, 0.4306, 0.1308], ["O", 0.2173, 0.2251, 0.4204], ["Si", 0.4582, 0.5129, 0.0251]]}, "structure_after_r2scan": {"lattice_angstrom": [[12.202, 0.115, -0.187], [0.115, 12.412, -0.255], [-0.187, -0.255, 12.64]], "sites_fractional": [["O", 0.3747, 0.6683, 0.3142], ["O", 0.9235, 0.6644, 0.0983], ["O", 0.5162, 0.4551, 0.9302], ["O", 0.4626, 0.2642, 0.8657], ["Si", 0.5081, 0.6572, 0.3607], ["O", 0.2026, 0.4627, 0.1673], ["Si", 0.231, 0.538, 0.5497], ["O", 0.8022, 0.2006, 0.7924], ["P", 0.3199, 0.1679, 0.176], ["O", 0.6482, 0.8876, 0.6811], ["O", 0.4967, 0.5978, 0.47], ["O", 0.7823, 0.8704, 0.8447], ["Si", 0.6916, 0.8045, 0.9068], ["O", 0.1496, 0.2543, 0.6187], ["Si", 0.7771, 0.8981, 0.7204], ["O", 0.5216, 0.058, 0.8777], ["Si", 0.7442, 0.3088, 0.7476], ["P", 0.9977, 0.5987, 0.5879], ["Si", 0.2413, 0.2857, 0.5358], ["Si", 0.0307, 0.9104, 0.176], ["O", 0.4419, 0.115, 0.6951], ["O", 0.8656, 0.0592, 0.3637], ["Si", 0.9432, 0.1558, 0.4057], ["Si", 0.141, 0.2553, 0.3208], ["O", 0.0123, 0.0007, 0.0885], ["Si", 0.1994, 0.9088, 0.358], ["O", 0.558, 0.2724, 0.0352], ["O", 0.5272, 0.9647, 0.3041], ["P", 0.8893, 0.5315, 0.3867], ["O", 0.0632, 0.2, 0.0245], ["O", 0.3231, 0.9439, 0.3488], ["Si", 0.4233, 0.027, 0.354], ["O", 0.7067, 0.3618, 0.9586], ["O", 0.9452, 0.0687, 0.8979], ["O", 0.3862, 0.1201, 0.2685], ["O", 0.9972, 0.1549, 0.7224], ["Si", 0.853, 0.9299, 0.3426], ["Si", 0.4288, 0.6577, 0.5639], ["O", 0.1224, 0.9537, 0.2657], ["O", 0.6734, 0.2971, 0.4304], ["O", 0.7197, 0.6041, 0.1327], ["O", 0.2269, 0.5954, 0.4308], ["Si", 0.4532, 0.1584, 0.5776], ["Si", 0.8951, 0.1087, 0.7852], ["O", 0.8421, 0.8175, 0.6389], ["O", 0.5069, 0.7238, 0.6407], ["O", 0.152, 0.9415, 0.472], ["O", 0.5078, 0.6232, 0.0694], ["O", 0.3174, 0.1177, 0.8698], ["O", 0.9277, 0.5903, 0.6772], ["O", 0.0312, 0.1847, 0.3183], ["Si", 0.0415, 0.0748, 0.9895], ["O", 0.1415, 0.3949, 0.977], ["O", 0.7393, 0.3044, 0.6172], ["O", 0.5761, 0.2022, 0.562], ["O", 0.0293, 0.9071, 0.6163], ["O", 0.5564, 0.7766, 0.3851], ["O", 0.0151, 0.3844, 0.1389], ["O", 0.3234, 0.5188, 0.0059], ["O", 0.8259, 0.5384, 0.9598], ["O", 0.815, 0.4099, 0.7909], ["Si", 0.0778, 0.4636, 0.2297], ["Si", 0.5762, 0.3351, 0.9107], ["O", 0.7267, 0.8972, 0.3266], ["O", 0.8427, 0.6404, 0.3812], ["Si", 0.0529, 0.6664, 0.1248], ["O", 0.2352, 0.4132, 0.5251], ["O", 0.1651, 0.0494, 0.638], ["P", 0.2865, 0.6954, 0.396], ["O", 0.9047, 0.8734, 0.4457], ["O", 0.6209, 0.3162, 0.7857], ["O", 0.7957, 0.4485, 0.4153], ["O", 0.2321, 0.8543, 0.6403], ["O", 0.7796, 0.3056, 0.2589], ["O", 0.1264, 0.6062, 0.0338], ["O", 0.5615, 0.4087, 0.5647], ["O", 0.9268, 0.346, 0.9531], ["O", 0.1262, 0.3824, 0.3234], ["Si", 0.4889, 0.9357, 0.9], ["Si", 0.6051, 0.8566, 0.2986], ["Si", 0.4382, 0.1457, 0.8234], ["Si", 0.2844, 0.0385, 0.9605], ["O", 0.9492, 0.4745, 0.298], ["O", 0.2024, 0.7746, 0.3508], ["O", 0.3779, 0.2598, 0.1263], ["P", 0.7807, 0.3274, 0.3721], ["Si", 0.2011, 0.4949, 0.0453], ["O", 0.4663, 0.8696, 0.7882], ["P", 0.6312, 0.3139, 0.5479], ["O", 0.004, 0.7126, 0.5382], ["O", 0.3724, 0.9384, 0.9613], ["Si", 0.5622, 0.8032, 0.728], ["O", 0.0744, 0.6009, 0.2318], ["O", 0.2095, 0.2087, 0.2167], ["O", 0.4365, 0.0735, 0.4747], ["P", 0.5066, 0.3091, 0.1385], ["Si", 0.8174, 0.4142, 0.9203], ["O", 0.9747, 0.52, 0.4879], ["Si", 0.075, 0.1491, 0.6237], ["O", 0.34, 0.5809, 0.6124], ["O", 0.5498, 0.2744, 0.2398], ["O", 0.9182, 0.8943, 0.2373], ["O", 0.006, 0.1257, 0.515], ["O", 0.0799, 0.7952, 0.1338], ["O", 0.5703, 0.5946, 0.2688], ["O", 0.8727, 0.2645, 0.4364], ["Si", 0.8081, 0.6334, 0.046], ["O", 0.6294, 0.7314, 0.8138], ["O", 0.5987, 0.7838, 0.1881], ["O", 0.3639, 0.254, 0.5693], ["Si", 0.9387, 0.8265, 0.5577], ["O", 0.5947, 0.8809, 0.9594], ["O", 0.1553, 0.0183, 0.946], ["Si", 0.0374, 0.331, 0.023], ["P", 0.1525, 0.9301, 0.5969], ["O", 0.1232, 0.5737, 0.6129], ["O", 0.7544, 0.7398, 0.9951], ["O", 0.8359, 0.0126, 0.715], ["Si", 0.6009, 0.6527, 0.1599], ["O", 0.2973, 0.0828, 0.0882], ["O", 0.348, 0.7448, 0.4944], ["O", 0.4747, 0.4309, 0.1316], ["O", 0.2153, 0.2231, 0.4232], ["Si", 0.4537, 0.5084, 0.0289]]}, "run_times": ["r²SCAN and HSE06 on the channel's crystal in our DFT code (4 atoms): 11 s on 16 vCPUs (Intel Xeon).", "melt, quench and vibrations of the glass with PET-MAD, 6 runs (124 atoms): 1,257 to 6,115 s each on 4 vCPUs (AMD EPYC, Intel Xeon).", "r²SCAN relaxation of the glass in our DFT code, 6 runs (124 atoms): 129 to 330 s each on 16 vCPUs (AMD EPYC, Intel Xeon).", "levels of the glass in our DFT code, once with HSE06 and twice with dielectric-dependent PBE0, 6 runs (124 atoms): 301 to 378 s each on 16 vCPUs (AMD EPYC).", "melt and quench of the insulator on the channel with PET-MAD, 10 runs (301 atoms): 1,479 to 1,804 s each on 16 vCPUs (AMD EPYC).", "r²SCAN relaxation of the stack in our DFT code, 10 runs (391 atoms): 347 to 816 s each on 16 vCPUs (AMD EPYC, Intel Xeon)."]}